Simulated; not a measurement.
{"formula": "RbDy(SO4)2", "space_group": "Pnna", "property": "phonon spectrum", "method": {"name": "harmonic phonons by finite displacements in r²SCAN", "program": "Our DFT code for the forces and phonopy 4.13 for the interpolation, with our own scripts for the force constants and sums", "known_error": "In our tests of r²SCAN on insulators without moments, the highest optical frequency at Γ, without any longitudinal shift, was typically 1.3% from the measured one (91 crystals) and the entropy at 298 K 1.2% (62), with nine in ten within about 6 and 4%, but one soft polar mode was 30% too low."}, "notes": ["The force constants are from frozen waves at 8 distinct wavevectors, on a superlattice that is at least 10 Å across.", "The LO–TO splitting is from Born charges and ε∞ found by perturbation theory in our DFT code with r²SCAN.", "The optical frequencies at Γ are without the shift of the longitudinal modes.", "The sums over the modes are given whether or not the crystal survives to each temperature, and leave out anharmonicity and thermal expansion.", "The sums also lack the part of the 4f electrons that are held in the core.", "An instability between the calculated wavevectors could be missed, as could a weak one to a uniform strain.", "The Debye temperature is that of a Debye spectrum with the same mean frequency, and can lie far from the usual one, which rests on the sound waves.", "The dispersion's lines are in the reciprocal axes of the conventional cell, and run from Γ up to the wave that doubles the primitive cell. A point with * is interpolated, which is least sure for the lowest branches, and can make a real mode imaginary. At ζ = 0 the longitudinal modes have their shift for that direction. Only the lowest and the highest modes are listed, and … stands for the rest.", "Wavevectors q are in the reciprocal axes of the conventional cell.", "Our tests of these vibrations against measurement had no crystal with a partly filled 4f shell in the core.", "The remaining notes are on the crystal's structure and ground state.", "Dy is calculated as trivalent, with its 4f electrons held in the core, so their moment and levels are left out. Its PAW file is pslibrary's, regenerated with an added f projector that was set by agreement with VASP.", "The gap in r²SCAN is usually too narrow, but the 4f levels that are left out, above all Pr's and Tb's, can really lie inside a wide gap, and make the real one narrower still."], "caution": "The crystal's structure or ground state is in some doubt; see the notes after the results.", "structure": {"cell": {"a": 9.452, "b": 13.152, "c": 5.303}, "sites": [["Rb", "4d", 0.0778, 0.25, 0.25], ["Dy", "4c", 0.25, 0, 0.6722], ["S", "8e", 0.086, 0.5845, 0.2645], ["O", "8e", 0.0655, 0.1124, 0.7819], ["O", "8e", 0.1011, 0.0234, 0.3125], ["O", "8e", 0.153, 0.6017, 0.5126], ["O", "8e", 0.1572, 0.6446, 0.0641]], "relaxed_in": "r²SCAN", "starting_structure": "a calculated one from the Materials Project"}, "values": {"has_imaginary_modes": false, "highest_frequency_cm-1": 1225, "optical_frequencies_at_gamma_cm-1": [31, 34, 56, 58, 62, 65, 65, 66, 71, 72, 75, 77, 77, 82, 88, 90, 90, 96, 97, 99, 104, 119, 120, 129, 137, 154, 154, 156, 156, 157, 158, 166, 171, 175, 176, 180, 180, 182, 183, 185, 185, 187, 191, 193, 193, 196, 196, 201, 202, 206, 207, 217, 217, 219, 220, 221, 221, 221, 224, 224, 230, 235, 236, 245, 250, 251, 255, 260, 261, 441, 442, 442, 443, 446, 447, 453, 455, 471, 473, 476, 477, 487, 489, 502, 506, 586, 587, 596, 597, 599, 600, 602, 602, 607, 608, 608, 614, 620, 620, 621, 622, 646, 646, 653, 653, 659, 663, 665, 665, 988, 988, 989, 989, 990, 990, 994, 994, 1091, 1091, 1095, 1097, 1097, 1099, 1100, 1102, 1104, 1105, 1109, 1109, 1112, 1116, 1121, 1123, 1126, 1129, 1129, 1130, 1150, 1172, 1188, 1213], "highest_longitudinal_frequency_at_gamma_cm-1": 1225, "frequencies_at_zone_boundary_cm-1": {"q = (0, 1/2, 0)": [20, 20, 22, 22, 37, 37, 62, 62, 65, 65, 70, 70, 70, 70, 79, 79, 86, 86, 89, 89, 99, 99, 108, 108, 120, 120, 133, 133, 155, 155, 155, 155, 158, 158, 168, 168, 178, 178, 181, 181, 184, 184, 185, 185, 189, 189, 194, 194, 200, 200, 203, 203, 207, 207, 217, 217, 220, 220, 220, 220, 223, 223, 227, 227, 236, 236, 248, 248, 253, 253, 261, 261, 442, 442, 442, 442, 447, 447, 454, 454, 472, 472, 477, 477, 488, 488, 504, 504, 587, 587, 597, 597, 600, 600, 602, 602, 607, 607, 611, 611, 620, 620, 621, 621, 648, 648, 657, 657, 662, 662, 665, 665, 988, 988, 989, 989, 990, 990, 994, 994, 1093, 1093, 1096, 1096, 1097, 1097, 1100, 1100, 1108, 1108, 1111, 1111, 1113, 1113, 1122, 1122, 1127, 1127, 1138, 1138, 1171, 1171, 1202, 1202], "q = (1/2, 0, 0)": [37, 37, 49, 49, 50, 50, 63, 63, 65, 65, 66, 66, 69, 69, 76, 76, 76, 76, 80, 80, 91, 91, 94, 94, 139, 139, 142, 142, 155, 155, 160, 160, 164, 164, 170, 170, 173, 173, 179, 179, 181, 181, 182, 182, 189, 189, 194, 194, 196, 196, 205, 205, 214, 214, 216, 216, 220, 220, 223, 223, 226, 226, 227, 227, 247, 247, 250, 250, 251, 251, 265, 265, 443, 443, 445, 445, 449, 449, 451, 451, 473, 473, 475, 475, 496, 496, 499, 499, 590, 590, 594, 594, 600, 600, 606, 606, 607, 607, 614, 614, 620, 620, 622, 622, 646, 646, 657, 657, 658, 658, 662, 662, 989, 989, 989, 989, 991, 991, 992, 992, 1091, 1091, 1094, 1094, 1098, 1098, 1104, 1104, 1110, 1110, 1111, 1111, 1121, 1121, 1124, 1124, 1129, 1129, 1160, 1160, 1163, 1163, 1212, 1212], "q = (1/2, 1/2, 0)": [42, 42, 42, 42, 55, 55, 55, 55, 70, 70, 70, 70, 72, 72, 72, 72, 77, 77, 77, 77, 93, 93, 93, 93, 140, 140, 140, 140, 156, 156, 156, 156, 171, 171, 171, 171, 173, 173, 173, 173, 181, 181, 181, 181, 191, 191, 191, 191, 202, 202, 202, 202, 216, 216, 216, 216, 221, 221, 221, 221, 226, 226, 226, 226, 249, 249, 249, 249, 256, 256, 256, 256, 444, 444, 444, 444, 450, 450, 450, 450, 473, 473, 473, 473, 497, 497, 497, 497, 592, 592, 592, 592, 603, 603, 603, 603, 609, 609, 609, 609, 621, 621, 621, 621, 651, 651, 651, 651, 661, 661, 661, 661, 989, 989, 989, 989, 991, 991, 991, 991, 1094, 1094, 1094, 1094, 1100, 1100, 1100, 1100, 1109, 1109, 1109, 1109, 1123, 1123, 1123, 1123, 1139, 1139, 1139, 1139, 1192, 1192, 1192, 1192], "q = (0, 0, 1/2)": [61, 61, 66, 66, 69, 69, 70, 70, 75, 75, 79, 79, 83, 83, 88, 88, 91, 91, 95, 95, 103, 103, 108, 108, 124, 124, 136, 136, 140, 140, 144, 144, 150, 150, 152, 152, 176, 176, 179, 179, 189, 189, 199, 199, 200, 200, 201, 201, 207, 207, 208, 208, 212, 212, 220, 220, 225, 225, 228, 228, 229, 229, 230, 230, 240, 240, 243, 243, 258, 258, 264, 264, 429, 429, 436, 436, 452, 452, 462, 462, 477, 477, 479, 479, 494, 494, 497, 497, 587, 587, 595, 595, 598, 598, 601, 601, 604, 604, 610, 610, 621, 621, 629, 629, 649, 649, 655, 655, 656, 656, 659, 659, 987, 987, 988, 988, 988, 988, 991, 991, 1081, 1081, 1093, 1093, 1095, 1095, 1103, 1103, 1109, 1109, 1118, 1118, 1120, 1120, 1133, 1133, 1133, 1133, 1155, 1155, 1189, 1189, 1217, 1217], "q = (0, 1/2, 1/2)": [62, 62, 68, 68, 68, 68, 69, 69, 77, 77, 78, 78, 83, 83, 88, 88, 92, 92, 93, 93, 104, 104, 107, 107, 124, 124, 135, 135, 140, 140, 147, 147, 148, 148, 152, 152, 175, 175, 180, 180, 189, 189, 199, 199, 200, 200, 202, 202, 208, 208, 208, 208, 211, 211, 220, 220, 225, 225, 227, 227, 229, 229, 230, 230, 240, 240, 242, 242, 258, 258, 264, 264, 429, 429, 436, 436, 452, 452, 462, 462, 477, 477, 479, 479, 495, 495, 497, 497, 587, 587, 595, 595, 597, 597, 602, 602, 604, 604, 610, 610, 620, 620, 629, 629, 650, 650, 654, 654, 658, 658, 658, 658, 987, 987, 988, 988, 988, 988, 991, 991, 1082, 1082, 1091, 1091, 1095, 1095, 1106, 1106, 1109, 1109, 1114, 1114, 1121, 1121, 1133, 1133, 1138, 1138, 1148, 1148, 1195, 1195, 1214, 1214], "q = (1/2, 0, 1/2)": [62, 62, 63, 63, 66, 66, 71, 71, 76, 76, 79, 79, 81, 81, 82, 82, 84, 84, 89, 89, 106, 106, 108, 108, 125, 125, 125, 125, 132, 132, 140, 140, 174, 174, 176, 176, 177, 177, 182, 182, 188, 188, 190, 190, 197, 197, 199, 199, 205, 205, 207, 207, 214, 214, 215, 215, 227, 227, 229, 229, 231, 231, 232, 232, 236, 236, 238, 238, 262, 262, 263, 263, 432, 432, 433, 433, 455, 455, 456, 456, 480, 480, 481, 481, 495, 495, 495, 495, 589, 589, 590, 590, 600, 600, 600, 600, 608, 608, 608, 608, 624, 624, 626, 626, 650, 650, 654, 654, 656, 656, 658, 658, 988, 988, 988, 988, 989, 989, 989, 989, 1087, 1087, 1092, 1092, 1102, 1102, 1105, 1105, 1107, 1107, 1108, 1108, 1117, 1117, 1123, 1123, 1138, 1138, 1153, 1153, 1195, 1195, 1216, 1216], "q = (1/2, 1/2, 1/2)": [62, 62, 64, 64, 65, 65, 71, 71, 78, 78, 78, 78, 80, 80, 82, 82, 85, 85, 88, 88, 107, 107, 108, 108, 124, 124, 126, 126, 135, 135, 136, 136, 174, 174, 175, 175, 179, 179, 181, 181, 188, 188, 190, 190, 197, 197, 198, 198, 206, 206, 208, 208, 214, 214, 215, 215, 228, 228, 228, 228, 230, 230, 233, 233, 236, 236, 238, 238, 262, 262, 263, 263, 432, 432, 433, 433, 455, 455, 456, 456, 480, 480, 482, 482, 494, 494, 496, 496, 589, 589, 590, 590, 597, 597, 603, 603, 607, 607, 608, 608, 623, 623, 627, 627, 650, 650, 653, 653, 657, 657, 658, 658, 988, 988, 988, 988, 989, 989, 989, 989, 1087, 1087, 1092, 1092, 1101, 1101, 1104, 1104, 1108, 1108, 1111, 1111, 1117, 1117, 1120, 1120, 1140, 1140, 1149, 1149, 1203, 1203, 1210, 1210]}, "dispersion_cm-1": {"(ζ, 0, 0)": {"ζ = 0": [0, 0, 0, 31, 34, 56, 58, 62, 65, 65, 66, 71, 72, 77, 77, 77, 82, 88, "…", 1150, 1169, 1188, 1210, 1213], "ζ = 1/4*": [16, 27, 39, 44, 48, 50, 56, 57, 62, 65, 66, 71, 72, 74, 75, "…", 1153, 1166, 1183, 1210, 1213], "ζ = 1/2": [37, 37, 49, 49, 50, 50, 63, 63, 65, 65, 66, 66, 69, 69, 76, 76, 76, 76, 81, 81, 91, 91, 94, 94, 139, 139, 142, 142, 155, 155, "…", 1124, 1124, 1129, 1129, 1160, 1160, 1163, 1163, 1212, 1212]}, "(0, ζ, 0)": {"ζ = 0": [0, 0, 0, 31, 34, 56, 58, 62, 65, 65, 66, 71, 72, 75, 77, 77, 82, 88, "…", 1150, 1171, 1172, 1188, 1213], "ζ = 1/4*": [11, 12, 20, 28, 31, 51, 59, 63, 65, 65, 67, 70, 71, 74, 77, "…", 1146, 1171, 1171, 1193, 1210], "ζ = 1/2": [20, 20, 22, 22, 37, 37, 61, 61, 65, 65, 69, 69, 71, 71, 79, 79, 86, 86, 89, 89, 99, 99, 108, 108, 120, 120, 133, 133, 155, 155, "…", 1122, 1122, 1127, 1127, 1138, 1138, 1171, 1171, 1202, 1202]}, "(0, 0, ζ)": {"ζ = 0": [0, 0, 0, 31, 34, 56, 58, 62, 65, 65, 66, 72, 75, 75, 77, 77, 82, 88, 90, "…", 1150, 1172, 1187, 1213, 1225], "ζ = 1/4*": [35, 47, 52, 59, 62, 65, 67, 67, 68, 72, 74, 75, 76, 77, 80, "…", 1163, 1167, 1185, 1205, 1225], "ζ = 1/2": [61, 61, 66, 66, 69, 69, 70, 70, 75, 75, 79, 79, 83, 83, 88, 88, 91, 91, 95, 95, 103, 103, 108, 108, 124, 124, 136, 136, 140, 140, "…", 1133, 1133, 1133, 1133, 1155, 1155, 1189, 1189, 1217, 1217]}}, "density_of_states": {"bin_width_cm-1": 100, "percent_of_modes": [15, 19, 16, 0, 11, 4, 13, 0, 0, 6, 4, 12, 1]}, "mean_frequency_cm-1": 477, "mean_frequency_by_element_cm-1": {"Rb": 76, "Dy": 127, "S": 689, "O": 518}, "debye_temperature_of_the_mean_frequency_K": 915, "widest_gap_cm-1": 322, "branch_groups": [{"branches": 24, "range_cm-1": [0, 112], "kinetic_energy_percent": {"Rb": 49, "Dy": 29, "O": 15}}, {"branches": 48, "range_cm-1": [119, 282], "kinetic_energy_percent": {"O": 75, "S": 14, "Dy": 10}}, {"branches": 8, "range_cm-1": [429, 462], "kinetic_energy_percent": {"O": 99}}, {"branches": 8, "range_cm-1": [471, 506], "kinetic_energy_percent": {"O": 98}}, {"branches": 16, "range_cm-1": [586, 629], "kinetic_energy_percent": {"O": 80, "S": 20}}, {"branches": 8, "range_cm-1": [645, 665], "kinetic_energy_percent": {"O": 79, "S": 21}}, {"branches": 8, "range_cm-1": [987, 994], "kinetic_energy_percent": {"O": 100}}, {"branches": 24, "range_cm-1": [1081, 1225], "kinetic_energy_percent": {"O": 56, "S": 44}}], "zero_point_energy_meV_per_atom": 88.7, "vibrational_free_energy_meV_per_atom": {"50 K": 88, "100 K": 86, "200 K": 76, "298 K": 58, "600 K": -26, "1000 K": -189}, "vibrational_entropy_J_per_K_mol_atoms": {"50 K": 2.1, "100 K": 6.4, "200 K": 13.8, "298 K": 19.8, "600 K": 33.2, "1000 K": 44.8}, "isochoric_heat_capacity_J_per_K_mol_atoms": {"50 K": 3.9, "100 K": 8.4, "200 K": 13.4, "298 K": 16.5, "600 K": 21.5, "1000 K": 23.5}, "isochoric_specific_heat_at_298_K_J_per_g_K": 0.451, "mean_on_site_force_constant_N_per_m": {"Rb": 32, "Dy": 215, "S": 1242, "O": 365}, "rms_displacement_along_one_axis_at_298_K_Å": {"Rb": 0.134, "Dy": 0.086, "S": 0.084, "O": 0.105}, "rms_displacement_along_one_axis_at_0_K_Å": {"Rb": 0.053, "Dy": 0.033, "S": 0.042, "O": 0.06}, "rms_displacement_by_axis_at_298_K_Å": {"Rb": {"a": 0.138, "b": 0.121, "c": 0.14}, "Dy": {"a": 0.086, "b": 0.096, "c": 0.074}, "S": {"a": 0.08, "b": 0.096, "c": 0.075}, "O": {"a": 0.103, "b": 0.113, "c": 0.098}}}, "ground_state": {"method": "r²SCAN", "program": "our DFT code", "energy_above_hull_meV_per_atom": 0, "magnetic_order_without_4f_moments": "none"}, "notes_on_the_results": {"notes": ["The zone's boundary is listed only where a wave doubles the cell. The softest mode there has 40% of its kinetic energy on Dy, 31% on O, 15% on S and 14% on Rb, and moves the atoms mostly along a.", "The remaining notes are on the crystal's structure and ground state.", "Learned potentials relaxed some other structures of this formula and put them higher, and DFT didn't calculate them, so one may still be lower."]}, "run_times": {"this_property": ["Our DFT code, r²SCAN single point, 167 runs: from 17 s (48 atoms, 32 k-points) to 2.2 min (96 atoms, 16 k-points) on 16 vCPUs, summing to 2.1 h.", "Our DFT code, r²SCAN DFPT permittivity and Born charges with their ground state (48 atoms, 16 k-points): 6.0 min on 16 vCPUs (Intel Xeon).", "phonopy, phonon spectrum and thermal properties from given force constants (48 atoms): 10 s on 4 vCPUs (AMD EPYC).", "phonopy, phonon density of states from given force constants (48 atoms): 3 s on 4 vCPUs (AMD EPYC).", "phonopy, phonon dispersion from given force constants (48 atoms): 2 s on 4 vCPUs (AMD EPYC).", "Together these used 36 vCPU-hours."]}}